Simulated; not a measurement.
{"formula": "Ba2IrPt3Sb4", "space_group": "P-4m2", "property": "Bader charges", "method": {"name": "r²SCAN, with Bader's analysis of the density", "program": "our DFT code", "known_error": "In our tests on over 100 crystals, our DFT code's and VASP's mean charges of an element differed by 0.01 e in the median, and by about 0.3 e at most, in perchlorates, where our DFT code's match a calculation with all the electrons."}, "notes": ["Sites are numbered by element in the order of the structure's list, and are given only where an element's atoms differ by 0.05 e or more.", "A Bader charge is not an oxidation state: in a salt it's usually smaller, and in an alloy it also counts how the atoms share the space.", "Our own script averages the atoms' charges, and gives any maximum of the density on a bond between two like atoms of a non-metal or metalloid to those atoms.", "Electrons between the atoms, as in an electride, count as an atom's unless the density has a maximum there.", "The values leave out spin–orbit coupling."], "values": {"mean_charges_e": {"Ba": 1.31, "Ir": -0.87, "Pt": -1.02, "Sb": 0.32}, "charges_of_unlike_sites_e": {"Pt1": -0.86, "Pt2": -1.09}, "mean_basin_volumes_Å3": {"Ba": 25.0, "Ir": 24.7, "Pt": 25.2, "Sb": 22.7}}, "structure": {"cell": {"a": 4.779, "c": 10.56}, "sites": [["Ba", "2g", 0, 0.5, 0.2469], ["Ir", "1a", 0, 0, 0], ["Pt", "1b", 0.5, 0.5, 0], ["Pt", "2g", 0, 0.5, 0.6207], ["Sb", "1c", 0.5, 0.5, 0.5], ["Sb", "1d", 0, 0, 0.5], ["Sb", "2g", 0, 0.5, 0.8807]], "relaxed_in": "r²SCAN", "starting_structure": "a calculated one from the Alexandria database"}, "ground_state": {"method": "r²SCAN", "program": "our DFT code", "energy_above_hull_meV_per_atom": 54, "magnetic_order": "none"}, "run_times": {"this_property": ["Our DFT code, r²SCAN single point with Bader charges (10 atoms, 384 k-points): 52 s on 4 vCPUs (AMD EPYC)."]}}